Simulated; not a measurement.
{"formula": "BaSrMg2Sn2", "space_group": "P-3m1", "property": "plasma frequency and Fermi velocity", "method": {"name": "r²SCAN", "program": "The DFT code and BoltzTraP2 26.3.1", "known_error": "In our tests on 28 metals, its plasma frequencies missed the measured ones by 13% in the median and were mostly too high, most of all in the magnets Fe and FeSn, at 1.7 and 2.6 times the measured."}, "notes": ["BoltzTraP2 interpolated the bands from 147 irreducible k-points. The sums over the Fermi surface are at 300 K, without spin–orbit coupling. The plasma frequency is Drude's, unscreened. All electrons are taken to have one mean free path λ, which isn't calculated. Correlations that make electrons heavier are left out."], "structure": {"cell": {"a": 5.012, "c": 8.874}, "sites": [["Ba", "1a", 0, 0, 0], ["Sr", "1b", 0, 0, 0.5], ["Mg", "2d", "1/3", "2/3", 0.2898], ["Sn", "2d", "1/3", "2/3", 0.7314]], "relaxed_in": "r²SCAN", "starting_structure": "a calculated one from the Alexandria database"}, "values": {"plasma_frequency_eV": 1.53, "rms_fermi_velocity_1e5_m_per_s": 5.41, "resistivity_times_mean_free_path_1e-16_ohm_m2": 120, "lowest_plasma_frequency_eV": 1.42, "highest_plasma_frequency_eV": 1.71, "resistivity_times_mean_free_path_along_best_axis_1e-16_ohm_m2": 108, "resistivity_times_mean_free_path_along_worst_axis_1e-16_ohm_m2": 128}, "ground_state": {"method": "r²SCAN", "program": "dft", "energy_above_hull_meV_per_atom": 57, "magnetic_order": "none"}, "notes_on_the_results": {"notes": ["The plasma frequency is 1.42 eV in the ab plane and 1.71 along c, with a root mean square of 1.53. On their own k-mesh, these sums have 0.098 states per eV and atom at the Fermi level.", "The resistivity times λ is 128 × 10⁻¹⁶ Ω m² in the ab plane and 108 along c, with a harmonic mean of 120."]}, "run_times": {"this_property": ["r²SCAN single point with band energies, 2 runs (6 atoms, 288 k-points): 10 s (bands at 54 k-points) and 20 s (bands at 147 k-points) on 4 vCPUs (AMD EPYC).", "r²SCAN single point with band energies (6 atoms, 288 k-points, bands at 320 k-points): 9 s on 16 vCPUs (AMD EPYC).", "BoltzTraP2, band interpolation and Boltzmann transport, 2 runs (6 atoms, 4 bands): 5 s (54 irreducible k-points) and 5 s (147 irreducible k-points) on 4 vCPUs (AMD EPYC).", "Together these used 5.1 vCPU-minutes."]}}